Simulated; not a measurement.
{"formula": "BaTe2O6", "space_group": "Cmcm", "property": "point defect", "of": {"defect": "N on O's site", "site": ["O", "4c", 0, 0.953, 0.25]}, "method": {"name": "HSE06 supercell at one k-point, with the atoms held where r²SCAN left them after a search in PBEsol, and corrected for its size", "program": "VASP 6.6.1, with our DFT code for the band gap and the permittivities, and pydefect 0.10.1 for the correction", "known_error": "Only two deep acceptors' levels were checked, which were 0.06 and 0.13 eV deeper than measured."}, "notes": ["Only the nearest neighbours are listed, so longer bonds may be left out.", "The remaining notes are on the crystal's structure and ground state.", "The gap in r²SCAN is typically 20 to 30% too narrow, by our tests."], "caution": "Some of these results are doubtful; see the notes after them.", "values": {"host_band_gap_eV": 3.33, "stable_charges": null, "transition_levels": [{"charges": "+3/-1", "above_valence_band_eV": null, "below_conduction_band_eV": null}]}, "structure": {"cell": {"a": 5.598, "b": 12.87, "c": 7.363}, "sites": [["Ba", "4c", 0, 0.2796, 0.25], ["Te", "4a", 0, 0, 0], ["Te", "4c", 0, 0.5852, 0.25], ["O", "4c", 0, 0.7272, 0.25], ["O", "4c", 0, 0.953, 0.25], ["O", "16h", 0.2362, 0.1051, 0.0449]], "relaxed_in": "r²SCAN", "starting_structure": "a calculated one from the Materials Project"}, "ground_state": {"method": "r²SCAN", "program": "our DFT code", "energy_above_hull_meV_per_atom": 0, "magnetic_order": "none"}, "notes_on_the_results": {"notes": ["Charges from +3 to −1 were calculated, in a supercell of 72 atoms whose images lie 10.2 Å apart. There, at one mean-value k-point, away from Γ, VASP relaxed 17 defect structures with PBEsol, and then, with r²SCAN, the best at each charge that the defect held. A relaxation stops, often at its first step in the second functional, once it is predicted to gain under 4 meV more in the first or 8 meV in the second, and that gain is counted. One that runs out of steps may have up to 50 meV left. The size correction (after Kumagai and Oba) uses a static permittivity of 10 to 38 by axis. Of three sites it is on the one that is lowest at a charge of −1, by 0.08 and 1.24 eV in PBEsol. Its other charges were started only there, and on another site its levels may differ.", "VASP then ran HSE06 on five of the defect's structures and on the perfect cell, with the atoms held. Those are the states that were stable in r²SCAN or might become so, and the hybrid hasn't tested any other charge. The valence-band top is the perfect cell's highest level, moved by r²SCAN's step from its k-point to the true top, and the gap of 3.3 eV is HSE06's by our DFT code. These values leave out spin–orbit coupling, which hardly changes the ground state's gap.", "The study in r²SCAN has these doubts. The closed shell at a charge of +1 came out unstable beside a stable open one, from whose structure it wasn't started. So a lower form or spin of it may have been missed, and its energy and levels aren't settled. The hybrid ran only on its structures, so a level beside a charge of +1 isn't settled here either.", "As the Fermi level rises through the gap, the defect's charge seems to go from +3 to −1. (+3/−1) isn't settled, and came out 1.08 eV above the valence-band top and 2.25 eV below the conduction-band bottom. It takes more than one electron at once (negative U), and there the charge +2 lies 0.25 eV higher, +1 lies 0.07 eV higher and 0 lies 0.05 eV higher.", "Counting from the valence-band top, the study from r²SCAN's energies, in the same gap, has (+3/0) at 1.01 eV; (0/−1) at 1.06 eV. Not all of that study's levels are settled.", "At a charge of −1, it has 2 Te at 1.92 Å, where O had 2 Te at 1.94 Å. At a charge of +3, it has 1 O at 1.36 Å and 1 Te at 2.10 Å, where O had 2 Te at 1.94 Å (of which 1 Te is now 2.24 Å away), and lies 0.8 Å off the site, and one O atom has moved 2.2 Å off its site.", "HSE06 often makes so wide a gap too narrow, by a few tenths of an eV or, in the widest, by over 2 eV, so levels may lie further from one edge or both than is given, and one just inside the true gap may be missed."]}, "run_times": {"this_property": ["Our DFT code, r²SCAN single point (18 atoms, 45 k-points): 13 s on 4 vCPUs (AMD EPYC).", "Our DFT code, HSE06 single point with band energies (18 atoms, 45 k-points, bands at 2 k-points): 80 s on 16 vCPUs (AMD EPYC).", "Our DFT code, r²SCAN single point with band energies (18 atoms, 96 k-points, bands at 4 k-points): 17 s on 4 vCPUs (AMD EPYC).", "Our DFT code, r²SCAN DFPT Γ-point phonons, permittivity and Born charges with their ground state (18 atoms, 72 k-points, further k-points of its own for the field's response): 59 s on 16 vCPUs (AMD EPYC).", "pydefect, finite-size charge corrections, 22 runs: 2 to 3 s each on 4 vCPUs, summing to 53 s.", "Its runs, timed or not, include those on the perfect crystal, and the semilocal search for the defect's structures."]}}